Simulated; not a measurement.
{"formula": "WMoGe4", "space_group": "P4/mmm", "property": "optical response and colour of a metal", "method": {"name": "r²SCAN", "program": "dft", "known_error": "In our tests on 21 metals, its reflectance near 633 nm missed the measured one by 4 percentage points in the median, but by 19 to 28 in copper, TiN and AuAl₂, and in an earlier test by 38 in VN."}, "notes": ["The spectrum is that of independent particles, without local fields or spin–orbit coupling. The free electrons' damping isn't calculated, but taken as 0.1 eV. The transitions between bands are smeared by 0.1 eV, and their lifetimes, which would smooth peaks and dips, are left out.", "A reflectance is a flat surface's at normal incidence, and the colour is that of its mirror reflection in daylight. They and ε are means over polarisations. The film is free-standing and has that mean ε, and the sunlight is AM1.5G. The sphere is far smaller than the wavelength, and a value for a range is a mean over photon energy.", "The lowest plasmon is taken as the first energy at which ε₁ rises through zero with an ε₂ under 2, or under 5 if that zero is sharp. The strongest peak of energy loss can lie far higher. Over 8 eV ε₁ often grazes zero, so the plasmon can be many eV wide, and another zero could have counted. Its energy hasn't been tested against measurement."], "structure": {"cell": {"a": 3.321, "c": 8.186}, "sites": [["W", "1a", 0, 0, 0], ["Mo", "1d", 0.5, 0.5, 0.5], ["Ge", "2g", 0, 0, 0.3384], ["Ge", "2h", 0.5, 0.5, 0.1625]], "relaxed_in": "r²SCAN", "starting_structure": "a guess, made by putting other elements into another crystal's structure, and relaxing or resizing it with learned potentials"}, "values": {"unscreened_plasma_energy_of_free_electrons_eV": 2.54, "least_unscreened_plasma_energy_over_polarisations_eV": 2.32, "polarisation_of_plasmon_and_onset": "along c", "lowest_plasmon_eV": 20.09, "interband_onset_eV": null, "reflectance_percent": {"450 nm": 59, "550 nm": 56, "633 nm": 57, "650 nm": 58}, "permittivity_at_633_nm": {"ε1": 34, "ε2": 32}, "interband_ε2": {"0.5 eV": 3.5, "0.75 eV": 3.1, "1 eV": 3.6, "1.25 eV": 6.9, "1.5 eV": 7.7, "2 eV": 32, "3 eV": 42, "5 eV": 14}, "colour_CIELAB": {"L*": 80, "a*": 2, "b*": -3, "C*": 3}, "sunlight_absorbed_by_an_opaque_piece_percent": 47, "daylight_through_a_10_nm_film_percent": 11, "width_of_hyperbolic_range_eV": 0.0, "absorption_of_a_small_sphere_in_water_um2_per_um3": {"400 to 700 nm": 4.5, "700 to 1350 nm": 0.82}, "mean_interband_ε2_from_800_to_2500_nm": 5.0}, "ground_state": {"method": "r²SCAN", "program": "dft", "energy_above_hull_meV_per_atom": 86, "magnetic_order": "none"}, "notes_on_the_results": {"notes": ["The free electrons' plasma energy is 2.54 eV (2.3 across c and 2.9 along c). The plasmon is given for light polarised along c, where the crystal conducts best. That polarisation's ε₁ first rises through zero at 0.53 eV, but with an ε₂ of 6.8 that is too damped to count as a plasmon. The lowest zero that is sharp, or has little loss, is the plasmon at 20.09 eV.", "Up to 8 eV, the mean ε₂ of the transitions between bands has local peaks of 43 at 3.0 eV and 26 at 6.0 eV. For light polarised along c, the ε₂ of the transitions between bands is already over 1 at 0.3 eV, the lowest energy that is looked at, so no onset is given. But it falls under 1 higher up. Counting only energies below 5 eV, it stays there longest from 0.54 eV, and that stretch ends at 0.91 eV. A clear window, in which it stays under 1 just above the plasmon, is looked for only where the plasmon lies under 5 eV.", "At 633 nm, by axis, ε is 31 + 22i across c and 40 + 51i along c. Depending on the polarisation, it reflects 54% across c and 64% along c, a contrast of 10 points.", "Between 0.5 and 5 eV, a small sphere of it in water absorbs with its most prominent peak at 4.91 eV, where its cross-section for each volume is 36 μm² per μm³ and ε is 1.2 + 10i for the polarisation that absorbs most. The sphere's plasmon needs ε₁ near −3.5 and a small ε₂.", "From 4.85 eV to 5.41 eV, ε₁ is negative for one polarisation and positive for another, and that is the widest of several such stretches. But to count as hyperbolic it has to be larger in size than ε₂ in both, and no such range is 0.05 eV wide. Within that stretch it comes nearest at 4.95 eV, where ε is −2.8 + 16i across c and 1.9 + 9.9i along c."]}, "run_times": {"this_property": ["r²SCAN single point with independent-particle optics (6 atoms, 648 k-points, 324-point k-mesh for the optics, 83 bands, k·p interpolation between the k-points): 51 s on 4 vCPUs (AMD EPYC)."]}}